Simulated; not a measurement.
{"formula": "Ta4AlC3", "space_group": "P6_3/mmc", "property": "the optical frequencies, with the atoms that move in each", "method": {"name": "lattice dynamics at Γ, starting from the crystal as relaxed in HSE06+D3", "program": "our DFT code", "run_in": "HSE06+D3", "as_run": ["Our DFT code calculated the vibrations at Γ from displacements in HSE06+D3, for the relaxed crystal. No second code here has checked a metal's vibrations in a hybrid."], "in_general": "The harmonic frequencies at the zone centre of the primitive cell are calculated in the ground state's own method and magnetic order, for a metal or an insulator. They leave out the longitudinal shift, anharmonicity and the rest of the zone, so they can't show that a crystal is stable. Against 15 or more crystals' measurements, r²SCAN's and HSE06's highest frequency was typically 2 or 3% off, more if soft. Our DFT code gives the force constants, or VASP the forces on displaced atoms, from which our own scripts take them. The scripts impose the crystal's symmetry and the acoustic sum rule, and find the modes.", "caveats": ["Two forms have this group. This is β, with some Ta in trigonal prisms of C, and α is calculated apart."]}, "notes": ["Our DFT code calculated the vibrations at Γ from displacements in HSE06+D3, for the relaxed crystal. No second code here has checked a metal's vibrations in a hybrid."], "structure": {"cell": {"a": 3.049, "c": 24.292}, "sites": [["Ta", "4f", "1/3", "2/3", 0.0547], ["Ta", "4f", "1/3", "2/3", 0.6601], ["Al", "2c", "1/3", "2/3", 0.25], ["C", "2a", 0, 0, 0], ["C", "4e", 0, 0, 0.1103]], "relaxed_in": "HSE06+D3", "starting_structure": "a calculated one from the Materials Project"}, "values": {"lowest_optical_vibration_at_Γ_in_cm⁻¹": 45, "highest_vibration_at_Γ_without_the_longitudinal_shift_in_cm⁻¹": 763}, "notes_on_the_results": {"notes": ["Optical vibrations at Γ in cm⁻¹, each with the element that has the largest share of its kinetic energy: 45 (×2, 95% Ta), 50 (×2, 92% Ta), 67 (95% Ta), 78 (×2, 97% Ta), 103 (92% Ta), 104 (×2, 95% Ta), 115 (×2, 99% Ta), 138 (×2, 98% Ta), 139 (98% Ta), 142 (×2, 100% Ta), 175 (96% Ta), 195 (99% Ta), 203 (×2, 93% Al), 203 (×2, 93% Al), 216 (99% Ta), 226 (100% Ta), 378 (93% Al), 379 (93% Al), 599 (95% C), 605 (95% C), 610 (×2, 96% C), 610 (×2, 96% C), 667 (×2, 98% C), 667 (×2, 98% C), 681 (×2, 97% C), 682 (×2, 97% C), 700 (98% C), 700 (97% C), 762 (99% C), 763 (99% C).", "Each element's frequency in cm⁻¹, if one of its atoms moved in every primitive cell, all in step, with the other atoms held, as a root mean square over sites and directions: Ta 157, Al 266 and C 657. That leaves out the forces between an atom and its own copies, the nearest 3.0 Å away, so an atom that moved alone could be far faster. The root mean square of all the frequencies at Γ, with the three acoustic ones as zero, is 428 cm⁻¹."]}, "run_times": {"this_calculation": ["Our DFT code, HSE06+D3 finite-difference Γ-point phonons with their ground state (16 atoms, 512 k-points): 61 min on 32 vCPUs (Intel Xeon).", "Our DFT code, r²SCAN+rVV10 single point with band energies (16 atoms, 338 k-points, bands at 116 k-points): 8 s on 16 vCPUs (AMD EPYC).", "Together these used 32 vCPU-hours."]}}